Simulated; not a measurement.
{"material": "amorphous Si₀.₈Ti₀.₂O₁.₇₁N₀.₁₉ on GaN", "family": "amorphous insulators on GaN and silicon carbide", "design": {"channel": "GaN", "host": "Si", "guest": "Ti", "share": 0.2, "nitrogen": 0.1}, "what": "one periodic stack of amorphous Si₀.₈Ti₀.₂O₁.₇₁N₀.₁₉ and GaN(0001), with two interfaces", "formula": "Ga120Ti8H18N128O77Si32", "method": "Quenched from the melt with the learned potential PET-MAD, and partly relaxed in r²SCAN with the channel's inner planes held. The barriers use this stack's line-up, HSE06 edges for the channel, and dielectric-dependent PBE0 edges for the vibrating glass. The channel is two mirrored halves, whose backs are capped with hydrogen and face each other across a gap.", "check_against_measurements": {"summary": "Barriers for holes were compared with 18 photoemission values from three groups, mostly of simple oxides on GaN. A change of insulator within one group's values was 0.63 eV off, against 1.03 eV for predicting no change, but among the metal oxides alone it was hardly better than predicting no change. Barriers for electrons failed the same check (1.6 eV off, no better than no change), and oxynitrides, the interface's own dipole and the other properties are unchecked.", "properties": {"barrier for holes": {"bar": "missed, with an error in a change of 0.63 eV, where 0.5 was allowed and predicting no change gives 1.03", "least_change_taken_as_resolved": "0.65 eV"}}, "failed": {"barrier for electrons": "an error in a change of 1.63 eV, against a bar of 0.50 and 1.60 for predicting no change"}}, "known_limit": "Against 12 measured cases on GaN and SiC, ten of this method's conduction edges were within about 0.8 eV, as often high as low. MgO's was about 3 eV too low, and that of an oxide of Al and Ti 1.5 eV too high. So a change in the barrier for electrons between insulators was no better than predicting none.", "caveats": ["By our own rule, a cell is partly crystallised if its cations' strongest Bragg peak is over half a perfect crystal's. Glassy ones have 0.15 to 0.4 of it, and some lie between.", "The hybrid's gaps of these glasses can miss those of real films by about 2 eV either way. Silica's is 9.9 eV against a measured 8.9 (Afanas'ev and Stesmans, 2000), and MgO's barriers on GaN are 2.3 eV for holes and 0.1 for electrons, against a measured 1.2 and 2.8 (Supardan and colleagues, 2019)."], "against_photoemission": "This very pair wasn't compared. In the check's SiO₂ on GaN, the barrier for holes is within 0.1 eV of the median of 2 series of measurements (whose values span 1.2 eV). Nitrogen moves the valence edge, and this design may miss by another amount.", "quench_ps": 13.8, "partly_crystallised": false, "strongest_bragg_peak_of_the_cations": 0.229, "barriers_ev": {"electrons": 3.232, "holes": 0.486}, "r2scan_gap_at_one_k_point_ev": 1.009, "largest_force_left_ev_angstrom": 0.049, "structure_from_learned_potential": {"lattice_angstrom": [[9.567, 5.524, 0.0], [-9.567, 5.524, 0.0], [0.0, 0.0, 47.692]], "sites_fractional": [["Ga", 0.9936, 0.4985, 0.5874], ["Ga", 0.171, 0.8336, 0.5885], ["Ga", 0.0009, 0.0065, 0.5901], ["Ga", 0.1561, 0.3309, 0.5892], ["Ga", 0.3262, 0.6596, 0.5882], ["Ga", 0.331, 0.1726, 0.5881], ["Ga", 0.4999, 0.496, 0.5885], ["Ga", 0.67, 0.8304, 0.5874], ["Ga", 0.4954, 0.9966, 0.5832], ["Ga", 0.6674, 0.3327, 0.5909], ["Ga", 0.8313, 0.6664, 0.5857], ["Ga", 0.822, 0.1542, 0.5898], ["N", 0.1653, 0.6646, 0.5742], ["N", 0.3324, 0.005, 0.5743], ["N", 0.1652, 0.1709, 0.5743], ["N", 0.33, 0.4967, 0.5762], ["N", 0.4961, 0.8275, 0.5759], ["N", 0.5027, 0.3315, 0.5749], ["N", 0.6633, 0.6617, 0.573], ["N", 0.833, 0.9969, 0.5741], ["N", 0.6618, 0.1649, 0.5751], ["N", 0.8289, 0.4983, 0.574], ["N", 0.0029, 0.8365, 0.577], ["N", 0.9871, 0.3259, 0.5753], ["Ga", 0.1664, 0.6663, 0.5335], ["Ga", 0.3324, 0.0014, 0.5332], ["Ga", 0.1663, 0.1674, 0.5339], ["Ga", 0.3329, 0.4989, 0.5343], ["Ga", 0.4997, 0.8314, 0.5335], ["Ga", 0.5012, 0.3332, 0.5343], ["Ga", 0.6659, 0.6655, 0.533], ["Ga", 0.8341, 0.0002, 0.5339], ["Ga", 0.6679, 0.1685, 0.5338], ["Ga", 0.8323, 0.4991, 0.5336], ["Ga", 0.0007, 0.8348, 0.5345], ["Ga", 0.9981, 0.3318, 0.5343], ["N", 0.0, 0.5, 0.5204], ["N", 0.1667, 0.8333, 0.5204], ["N", 0.0, 0.0, 0.5204], ["N", 0.1667, 0.3333, 0.5204], ["N", 0.3333, 0.6667, 0.5204], ["N", 0.3333, 0.1667, 0.5204], ["N", 0.5, 0.5, 0.5204], ["N", 0.6667, 0.8333, 0.5204], ["N", 0.5, 0.0, 0.5204], ["N", 0.6667, 0.3333, 0.5204], ["N", 0.8333, 0.6667, 0.5204], ["N", 0.8333, 0.1667, 0.5204], ["Ga", 0.0, 0.5, 0.4794], ["Ga", 0.1667, 0.8333, 0.4794], ["Ga", 0.0, 0.0, 0.4794], ["Ga", 0.1667, 0.3333, 0.4794], ["Ga", 0.3333, 0.6667, 0.4794], ["Ga", 0.3333, 0.1667, 0.4794], ["Ga", 0.5, 0.5, 0.4794], ["Ga", 0.6667, 0.8333, 0.4794], ["Ga", 0.5, 0.0, 0.4794], ["Ga", 0.6667, 0.3333, 0.4794], ["Ga", 0.8333, 0.6667, 0.4794], ["Ga", 0.8333, 0.1667, 0.4794], ["N", 0.1667, 0.6667, 0.466], ["N", 0.3333, 1.0, 0.466], ["N", 0.1667, 0.1667, 0.466], ["N", 0.3333, 0.5, 0.466], ["N", 0.5, 0.8333, 0.466], ["N", 0.5, 0.3333, 0.466], ["N", 0.6667, 0.6667, 0.466], ["N", 0.8333, 1.0, 0.466], ["N", 0.6667, 0.1667, 0.466], ["N", 0.8333, 0.5, 0.466], ["N", 0.0, 0.8333, 0.466], ["N", 1.0, 0.3333, 0.466], ["Ga", 0.1667, 0.6667, 0.4249], ["Ga", 0.3333, 1.0, 0.4249], ["Ga", 0.1667, 0.1667, 0.4249], ["Ga", 0.3333, 0.5, 0.4249], ["Ga", 0.5, 0.8333, 0.4249], ["Ga", 0.5, 0.3333, 0.4249], ["Ga", 0.6667, 0.6667, 0.4249], ["Ga", 0.8333, 1.0, 0.4249], ["Ga", 0.6667, 0.1667, 0.4249], ["Ga", 0.8333, 0.5, 0.4249], ["Ga", 0.0, 0.8333, 0.4249], ["Ga", 1.0, 0.3333, 0.4249], ["N", 0.0, 0.5, 0.4115], ["N", 0.1667, 0.8333, 0.4115], ["N", 0.0, 0.0, 0.4115], ["N", 0.1667, 0.3333, 0.4115], ["N", 0.3333, 0.6667, 0.4115], ["N", 0.3333, 0.1667, 0.4115], ["N", 0.5, 0.5, 0.4115], ["N", 0.6667, 0.8333, 0.4115], ["N", 0.5, 0.0, 0.4115], ["N", 0.6667, 0.3333, 0.4115], ["N", 0.8333, 0.6667, 0.4115], ["N", 0.8333, 0.1667, 0.4115], ["Ga", 0.0, 0.5, 0.3705], ["Ga", 0.1667, 0.8333, 0.3705], ["Ga", 0.0, 0.0, 0.3705], ["Ga", 0.1667, 0.3333, 0.3705], ["Ga", 0.3333, 0.6667, 0.3705], ["Ga", 0.3333, 0.1667, 0.3705], ["Ga", 0.5, 0.5, 0.3705], ["Ga", 0.6667, 0.8333, 0.3705], ["Ga", 0.5, 0.0, 0.3705], ["Ga", 0.6667, 0.3333, 0.3705], ["Ga", 0.8333, 0.6667, 0.3705], ["Ga", 0.8333, 0.1667, 0.3705], ["N", 0.1667, 0.6667, 0.3571], ["N", 0.3333, 1.0, 0.3571], ["N", 0.1667, 0.1667, 0.3571], ["N", 0.3333, 0.5, 0.3571], ["N", 0.5, 0.8333, 0.3571], ["N", 0.5, 0.3333, 0.3571], ["N", 0.6667, 0.6667, 0.3571], ["N", 0.8333, 1.0, 0.3571], ["N", 0.6667, 0.1667, 0.3571], ["N", 0.8333, 0.5, 0.3571], ["N", 0.0, 0.8333, 0.3571], ["N", 1.0, 0.3333, 0.3571], ["H", 0.3333, 1.0, 0.3357], ["H", 0.1667, 0.1667, 0.3357], ["H", 0.3333, 0.5, 0.3357], ["H", 0.5, 0.8333, 0.3357], ["H", 0.6667, 0.6667, 0.3357], ["H", 0.6667, 0.1667, 0.3357], ["H", 0.8333, 0.5, 0.3357], ["H", 0.0, 0.8333, 0.3357], ["H", 1.0, 0.3333, 0.3357], ["Ga", 0.0003, 0.5057, 0.0025], ["Ga", 0.182, 0.8577, 0.9974], ["Ga", 0.0024, 0.0031, 0.0058], ["Ga", 0.1701, 0.3382, 0.9986], ["Ga", 0.3286, 0.6669, 0.9999], ["Ga", 0.3266, 0.1453, 0.9975], ["Ga", 0.5021, 0.4985, 0.0001], ["Ga", 0.6675, 0.8371, 0.0005], ["Ga", 0.5026, 0.0008, 0.0003], ["Ga", 0.6651, 0.3336, 0.0033], ["Ga", 0.8349, 0.6705, 0.0009], ["Ga", 0.8369, 0.1737, 0.0035], ["N", 0.1641, 0.6775, 0.0126], ["N", 0.3446, 0.0007, 0.0172], ["N", 0.1706, 0.1711, 0.0119], ["N", 0.3363, 0.5017, 0.0127], ["N", 0.4982, 0.8302, 0.0133], ["N", 0.4918, 0.3239, 0.0125], ["N", 0.6676, 0.6706, 0.0135], ["N", 0.8371, 0.0058, 0.0146], ["N", 0.6693, 0.1694, 0.015], ["N", 0.8331, 0.5025, 0.0148], ["N", 0.0036, 0.8365, 0.0127], ["N", 0.0049, 0.3393, 0.0142], ["Ga", 0.1673, 0.6698, 0.054], ["Ga", 0.3346, 0.0001, 0.0559], ["Ga", 0.1696, 0.1692, 0.0544], ["Ga", 0.3342, 0.5008, 0.054], ["Ga", 0.4991, 0.833, 0.0542], ["Ga", 0.4976, 0.331, 0.0541], ["Ga", 0.6664, 0.6672, 0.0544], ["Ga", 0.8328, 0.0001, 0.0558], ["Ga", 0.6655, 0.1661, 0.0555], ["Ga", 0.8336, 0.5004, 0.0554], ["Ga", 0.0014, 0.8324, 0.0547], ["Ga", 0.0014, 0.3344, 0.0551], ["N", 0.0, 0.5, 0.0679], ["N", 0.1667, 0.8333, 0.0679], ["N", 0.0, 0.0, 0.0679], ["N", 0.1667, 0.3333, 0.0679], ["N", 0.3333, 0.6667, 0.0679], ["N", 0.3333, 0.1667, 0.0679], ["N", 0.5, 0.5, 0.0679], ["N", 0.6667, 0.8333, 0.0679], ["N", 0.5, 0.0, 0.0679], ["N", 0.6667, 0.3333, 0.0679], ["N", 0.8333, 0.6667, 0.0679], ["N", 0.8333, 0.1667, 0.0679], ["Ga", 0.0, 0.5, 0.1089], ["Ga", 0.1667, 0.8333, 0.1089], ["Ga", 0.0, 0.0, 0.1089], ["Ga", 0.1667, 0.3333, 0.1089], ["Ga", 0.3333, 0.6667, 0.1089], ["Ga", 0.3333, 0.1667, 0.1089], ["Ga", 0.5, 0.5, 0.1089], ["Ga", 0.6667, 0.8333, 0.1089], ["Ga", 0.5, 0.0, 0.1089], ["Ga", 0.6667, 0.3333, 0.1089], ["Ga", 0.8333, 0.6667, 0.1089], ["Ga", 0.8333, 0.1667, 0.1089], ["N", 0.1667, 0.6667, 0.1223], ["N", 0.3333, 1.0, 0.1223], ["N", 0.1667, 0.1667, 0.1223], ["N", 0.3333, 0.5, 0.1223], ["N", 0.5, 0.8333, 0.1223], ["N", 0.5, 0.3333, 0.1223], ["N", 0.6667, 0.6667, 0.1223], ["N", 0.8333, 1.0, 0.1223], ["N", 0.6667, 0.1667, 0.1223], ["N", 0.8333, 0.5, 0.1223], ["N", 0.0, 0.8333, 0.1223], ["N", 1.0, 0.3333, 0.1223], ["Ga", 0.1667, 0.6667, 0.1634], ["Ga", 0.3333, 1.0, 0.1634], ["Ga", 0.1667, 0.1667, 0.1634], ["Ga", 0.3333, 0.5, 0.1634], ["Ga", 0.5, 0.8333, 0.1634], ["Ga", 0.5, 0.3333, 0.1634], ["Ga", 0.6667, 0.6667, 0.1634], ["Ga", 0.8333, 1.0, 0.1634], ["Ga", 0.6667, 0.1667, 0.1634], ["Ga", 0.8333, 0.5, 0.1634], ["Ga", 0.0, 0.8333, 0.1634], ["Ga", 1.0, 0.3333, 0.1634], ["N", 0.0, 0.5, 0.1768], ["N", 0.1667, 0.8333, 0.1768], ["N", 0.0, 0.0, 0.1768], ["N", 0.1667, 0.3333, 0.1768], ["N", 0.3333, 0.6667, 0.1768], ["N", 0.3333, 0.1667, 0.1768], ["N", 0.5, 0.5, 0.1768], ["N", 0.6667, 0.8333, 0.1768], ["N", 0.5, 0.0, 0.1768], ["N", 0.6667, 0.3333, 0.1768], ["N", 0.8333, 0.6667, 0.1768], ["N", 0.8333, 0.1667, 0.1768], ["Ga", 0.0, 0.5, 0.2178], ["Ga", 0.1667, 0.8333, 0.2178], ["Ga", 0.0, 0.0, 0.2178], ["Ga", 0.1667, 0.3333, 0.2178], ["Ga", 0.3333, 0.6667, 0.2178], ["Ga", 0.3333, 0.1667, 0.2178], ["Ga", 0.5, 0.5, 0.2178], ["Ga", 0.6667, 0.8333, 0.2178], ["Ga", 0.5, 0.0, 0.2178], ["Ga", 0.6667, 0.3333, 0.2178], ["Ga", 0.8333, 0.6667, 0.2178], ["Ga", 0.8333, 0.1667, 0.2178], ["N", 0.1667, 0.6667, 0.2312], ["N", 0.3333, 1.0, 0.2312], ["N", 0.1667, 0.1667, 0.2312], ["N", 0.3333, 0.5, 0.2312], ["N", 0.5, 0.8333, 0.2312], ["N", 0.5, 0.3333, 0.2312], ["N", 0.6667, 0.6667, 0.2312], ["N", 0.8333, 1.0, 0.2312], ["N", 0.6667, 0.1667, 0.2312], ["N", 0.8333, 0.5, 0.2312], ["N", 0.0, 0.8333, 0.2312], ["N", 1.0, 0.3333, 0.2312], ["H", 0.3333, 1.0, 0.2526], ["H", 0.1667, 0.1667, 0.2526], ["H", 0.3333, 0.5, 0.2526], ["H", 0.5, 0.8333, 0.2526], ["H", 0.6667, 0.6667, 0.2526], ["H", 0.6667, 0.1667, 0.2526], ["H", 0.8333, 0.5, 0.2526], ["H", 0.0, 0.8333, 0.2526], ["H", 1.0, 0.3333, 0.2526], ["O", 0.898, 0.2363, 0.7833], ["N", 0.9969, 0.5265, 0.6268], ["O", 0.3523, 0.4914, 0.8383], ["O", 0.4315, 0.1198, 0.8262], ["O", 0.7198, 0.2848, 0.687], ["Si", 0.3818, 0.8666, 0.7572], ["O", 0.4909, 0.3652, 0.773], ["O", 0.0336, 0.4459, 0.8664], ["O", 0.6643, 0.6742, 0.671], ["Ti", 0.7687, 0.807, 0.8493], ["Si", 0.6864, 0.5163, 0.9503], ["Si", 0.2274, 0.8035, 0.7056], ["O", 0.5264, 0.8656, 0.7545], ["O", 0.1193, 0.4751, 0.7901], ["Si", 0.0842, 0.4805, 0.7078], ["O", 0.3032, 0.345, 0.6649], ["Ti", 0.424, 0.6843, 0.8374], ["Si", 0.625, 0.252, 0.6589], ["Si", 0.796, 0.7256, 0.7828], ["O", 0.9402, 0.46, 0.7211], ["O", 0.27, 0.6355, 0.6325], ["Ti", 0.3651, 0.8889, 0.8762], ["O", 0.7115, 0.376, 0.9631], ["N", 0.2496, 0.002, 0.9674], ["O", 0.8516, 0.5521, 0.6725], ["O", 0.9126, 0.8216, 0.7585], ["N", 0.2753, 0.9747, 0.8689], ["Si", 0.7232, 0.8209, 0.6882], ["O", 0.5991, 0.7294, 0.832], ["Ti", 0.3375, 0.3683, 0.7598], ["O", 0.6791, 0.4418, 0.7334], ["N", 0.5245, 0.4988, 0.6278], ["O", 0.1044, 0.3636, 0.7246], ["O", 0.2475, 0.7131, 0.7628], ["O", 0.9887, 0.0433, 0.7883], ["Si", 0.1152, 0.4883, 0.641], ["O", 0.1395, 0.5172, 0.9164], ["O", 0.487, 0.8622, 0.6345], ["O", 0.3263, 0.2146, 0.6254], ["O", 0.8223, 0.6495, 0.963], ["O", 0.7264, 0.0395, 0.9184], ["O", 0.6389, 0.7738, 0.7175], ["Si", 0.6496, 0.515, 0.8841], ["O", 0.4409, 0.8877, 0.8378], ["Ti", 0.3827, 0.0159, 0.9394], ["Si", 0.2899, 0.0886, 0.8435], ["Si", 0.947, 0.9844, 0.7562], ["O", 0.8316, 0.3217, 0.8285], ["O", 0.0879, 0.4633, 0.674], ["O", 0.2922, 0.2996, 0.7247], ["O", 0.3528, 0.5389, 0.76], ["O", 0.247, 0.8618, 0.6235], ["Si", 0.0587, 0.3086, 0.7951], ["O", 0.0957, 0.8308, 0.7081], ["O", 0.6892, 0.8918, 0.8737], ["O", 0.6571, 0.7335, 0.7726], ["Ti", 0.1417, 0.1699, 0.6543], ["Si", 0.7171, 0.038, 0.8841], ["N", 0.5293, 0.0147, 0.961], ["O", 0.6872, 0.5085, 0.9173], ["O", 0.8485, 0.1787, 0.8715], ["O", 0.7013, 0.3107, 0.7791], ["Si", 0.3231, 0.8026, 0.6427], ["O", 0.8874, 0.8738, 0.692], ["O", 0.8005, 0.9825, 0.7498], ["O", 0.4898, 0.4784, 0.8817], ["Si", 0.6763, 0.0182, 0.95], ["Ti", 0.7907, 0.4473, 0.7049], ["Si", 0.666, 0.6496, 0.6379], ["Si", 0.6351, 0.9911, 0.6474], ["O", 0.7587, 0.6643, 0.8719], ["O", 0.3144, 0.2382, 0.8557], ["O", 0.6431, 0.0862, 0.8076], ["O", 0.5112, 0.2985, 0.6666], ["O", 0.6894, 0.9342, 0.6731], ["O", 0.8073, 0.1881, 0.9633], ["O", 0.3667, 0.6844, 0.8036], ["Si", 0.1518, 0.4939, 0.9488], ["O", 0.6933, 0.7914, 0.6233], ["O", 0.5407, 0.4861, 0.9632], ["O", 0.1561, 0.0401, 0.6764], ["O", 0.7554, 0.5644, 0.7826], ["N", 0.8646, 0.794, 0.8144], ["O", 0.5802, 0.0647, 0.8806], ["Si", 0.267, 0.5951, 0.7781], ["O", 0.6523, 0.3777, 0.8719], ["O", 0.2673, 0.6343, 0.9636], ["O", 0.4876, 0.1901, 0.9197], ["O", 0.0263, 0.0628, 0.6263], ["Si", 0.0505, 0.9495, 0.7014], ["O", 0.1914, 0.6449, 0.7124], ["Si", 0.9386, 0.3029, 0.8491], ["O", 0.3422, 0.8761, 0.916], ["Si", 0.7679, 0.2405, 0.7986], ["O", 0.1566, 0.0197, 0.8225], ["O", 0.7496, 0.0731, 0.6239], ["O", 0.7046, 0.9042, 0.9647], ["Si", 0.3451, 0.3924, 0.8638], ["O", 0.2972, 0.8258, 0.6746], ["O", 0.5655, 0.0869, 0.6559], ["Si", 0.6547, 0.4185, 0.7669], ["Si", 0.9917, 0.9658, 0.8176], ["O", 0.2952, 0.6663, 0.8717], ["O", 0.3442, 0.9118, 0.7276], ["O", 0.9831, 0.4602, 0.9607], ["Si", 0.6522, 0.8364, 0.7488], ["O", 0.1271, 0.3615, 0.6266], ["O", 0.9274, 0.9903, 0.8463], ["O", 0.0417, 0.2752, 0.8289], ["O", 0.7938, 0.3178, 0.9167], ["Si", 0.8472, 0.5119, 0.6397], ["Si", 0.425, 0.3486, 0.6465], ["Si", 0.1283, 0.2329, 0.7145], ["O", 0.8098, 0.6353, 0.6263], ["Si", 0.8265, 0.3359, 0.949], ["O", 0.1533, 0.358, 0.9607], ["Si", 0.4764, 0.0102, 0.8139], ["Si", 0.1793, 0.5105, 0.8837], ["N", 0.0602, 0.063, 0.729], ["Ti", 0.6263, 0.2418, 0.8958], ["O", 0.053, 0.1986, 0.6839], ["O", 0.3953, 0.9603, 0.7842], ["O", 0.181, 0.2853, 0.7815], ["O", 0.2279, 0.3935, 0.8845], ["N", 0.7123, 0.3502, 0.6301]]}, "structure_after_r2scan": {"lattice_angstrom": [[9.567, 5.524, 0.0], [-9.567, 5.524, 0.0], [0.0, 0.0, 47.692]], "sites_fractional": [["Ga", 0.9928, 0.4969, 0.5876], ["Ga", 0.166, 0.8307, 0.5881], ["Ga", 0.0004, 0.0057, 0.5897], ["Ga", 0.1555, 0.3296, 0.5893], ["Ga", 0.3266, 0.6587, 0.588], ["Ga", 0.3311, 0.1687, 0.5882], ["Ga", 0.4975, 0.4923, 0.5882], ["Ga", 0.6676, 0.8262, 0.5866], ["Ga", 0.4954, 0.9896, 0.587], ["Ga", 0.6665, 0.33, 0.591], ["Ga", 0.8295, 0.6637, 0.5855], ["Ga", 0.8209, 0.1522, 0.5896], ["N", 0.1647, 0.6631, 0.5742], ["N", 0.3333, 0.0003, 0.5753], ["N", 0.1662, 0.1701, 0.5743], ["N", 0.3287, 0.4949, 0.5758], ["N", 0.4959, 0.8242, 0.5749], ["N", 0.5018, 0.3288, 0.5747], ["N", 0.6622, 0.6582, 0.5727], ["N", 0.8312, 0.9945, 0.5741], ["N", 0.6587, 0.1605, 0.5756], ["N", 0.8283, 0.4962, 0.574], ["N", 0.9997, 0.8346, 0.5764], ["N", 0.9863, 0.3242, 0.5754], ["Ga", 0.1665, 0.6662, 0.5337], ["Ga", 0.3339, 0.0011, 0.5341], ["Ga", 0.1667, 0.1676, 0.534], ["Ga", 0.3327, 0.499, 0.5344], ["Ga", 0.4995, 0.8319, 0.5336], ["Ga", 0.5011, 0.3328, 0.5343], ["Ga", 0.6657, 0.6652, 0.5329], ["Ga", 0.8339, 0.0001, 0.5339], ["Ga", 0.6662, 0.167, 0.5345], ["Ga", 0.8321, 0.4986, 0.5337], ["Ga", 0.0003, 0.8346, 0.5344], ["Ga", 0.9978, 0.3314, 0.5345], ["N", 0.0, 0.5, 0.5204], ["N", 0.1667, 0.8333, 0.5204], ["N", 0.0, 0.0, 0.5204], ["N", 0.1667, 0.3333, 0.5204], ["N", 0.3333, 0.6667, 0.5204], ["N", 0.3333, 0.1667, 0.5204], ["N", 0.5, 0.5, 0.5204], ["N", 0.6667, 0.8333, 0.5204], ["N", 0.5, 0.0, 0.5204], ["N", 0.6667, 0.3333, 0.5204], ["N", 0.8333, 0.6667, 0.5204], ["N", 0.8333, 0.1667, 0.5204], ["Ga", 0.0, 0.5, 0.4794], ["Ga", 0.1667, 0.8333, 0.4794], ["Ga", 0.0, 0.0, 0.4794], ["Ga", 0.1667, 0.3333, 0.4794], ["Ga", 0.3333, 0.6667, 0.4794], ["Ga", 0.3333, 0.1667, 0.4794], ["Ga", 0.5, 0.5, 0.4794], ["Ga", 0.6667, 0.8333, 0.4794], ["Ga", 0.5, 0.0, 0.4794], ["Ga", 0.6667, 0.3333, 0.4794], ["Ga", 0.8333, 0.6667, 0.4794], ["Ga", 0.8333, 0.1667, 0.4794], ["N", 0.1667, 0.6667, 0.466], ["N", 0.3333, 1.0, 0.466], ["N", 0.1667, 0.1667, 0.466], ["N", 0.3333, 0.5, 0.466], ["N", 0.5, 0.8333, 0.466], ["N", 0.5, 0.3333, 0.466], ["N", 0.6667, 0.6667, 0.466], ["N", 0.8333, 1.0, 0.466], ["N", 0.6667, 0.1667, 0.466], ["N", 0.8333, 0.5, 0.466], ["N", 0.0, 0.8333, 0.466], ["N", 1.0, 0.3333, 0.466], ["Ga", 0.1667, 0.6667, 0.4249], ["Ga", 0.3333, 1.0, 0.4249], ["Ga", 0.1667, 0.1667, 0.4249], ["Ga", 0.3333, 0.5, 0.4249], ["Ga", 0.5, 0.8333, 0.4249], ["Ga", 0.5, 0.3333, 0.4249], ["Ga", 0.6667, 0.6667, 0.4249], ["Ga", 0.8333, 1.0, 0.4249], ["Ga", 0.6667, 0.1667, 0.4249], ["Ga", 0.8333, 0.5, 0.4249], ["Ga", 0.0, 0.8333, 0.4249], ["Ga", 1.0, 0.3333, 0.4249], ["N", 0.0, 0.5, 0.4115], ["N", 0.1667, 0.8333, 0.4115], ["N", 0.0, 0.0, 0.4115], ["N", 0.1667, 0.3333, 0.4115], ["N", 0.3333, 0.6667, 0.4115], ["N", 0.3333, 0.1667, 0.4115], ["N", 0.5, 0.5, 0.4115], ["N", 0.6667, 0.8333, 0.4115], ["N", 0.5, 0.0, 0.4115], ["N", 0.6667, 0.3333, 0.4115], ["N", 0.8333, 0.6667, 0.4115], ["N", 0.8333, 0.1667, 0.4115], ["Ga", 0.0, 0.5, 0.3705], ["Ga", 0.1667, 0.8333, 0.3705], ["Ga", 0.0, 0.0, 0.3705], ["Ga", 0.1667, 0.3333, 0.3705], ["Ga", 0.3333, 0.6667, 0.3705], ["Ga", 0.3333, 0.1667, 0.3705], ["Ga", 0.5, 0.5, 0.3705], ["Ga", 0.6667, 0.8333, 0.3705], ["Ga", 0.5, 0.0, 0.3705], ["Ga", 0.6667, 0.3333, 0.3705], ["Ga", 0.8333, 0.6667, 0.3705], ["Ga", 0.8333, 0.1667, 0.3705], ["N", 0.1667, 0.6667, 0.3571], ["N", 0.3333, 1.0, 0.3571], ["N", 0.1667, 0.1667, 0.3571], ["N", 0.3333, 0.5, 0.3571], ["N", 0.5, 0.8333, 0.3571], ["N", 0.5, 0.3333, 0.3571], ["N", 0.6667, 0.6667, 0.3571], ["N", 0.8333, 1.0, 0.3571], ["N", 0.6667, 0.1667, 0.3571], ["N", 0.8333, 0.5, 0.3571], ["N", 0.0, 0.8333, 0.3571], ["N", 1.0, 0.3333, 0.3571], ["H", 0.3333, 1.0, 0.3357], ["H", 0.1667, 0.1667, 0.3357], ["H", 0.3333, 0.5, 0.3357], ["H", 0.5, 0.8333, 0.3357], ["H", 0.6667, 0.6667, 0.3357], ["H", 0.6667, 0.1667, 0.3357], ["H", 0.8333, 0.5, 0.3357], ["H", 0.0, 0.8333, 0.3357], ["H", 1.0, 0.3333, 0.3357], ["Ga", 0.0013, 0.5068, 0.002], ["Ga", 0.1829, 0.8591, 0.9968], ["Ga", 0.0038, 0.0043, 0.0048], ["Ga", 0.1711, 0.34, 0.9982], ["Ga", 0.3302, 0.6686, 0.9993], ["Ga", 0.3273, 0.1459, 0.9968], ["Ga", 0.5045, 0.5006, 0.9994], ["Ga", 0.669, 0.8396, 0.9996], ["Ga", 0.504, 0.0028, 0.9997], ["Ga", 0.6667, 0.3353, 0.0024], ["Ga", 0.8365, 0.6719, 0.0008], ["Ga", 0.8381, 0.1751, 0.0025], ["N", 0.1653, 0.678, 0.0124], ["N", 0.3458, 0.0021, 0.0168], ["N", 0.1717, 0.1725, 0.0117], ["N", 0.3382, 0.5032, 0.0124], ["N", 0.4996, 0.8319, 0.013], ["N", 0.4939, 0.3257, 0.0121], ["N", 0.6693, 0.6732, 0.0133], ["N", 0.8388, 0.0077, 0.0141], ["N", 0.6714, 0.1718, 0.0146], ["N", 0.8344, 0.5034, 0.0146], ["N", 0.0051, 0.8383, 0.0129], ["N", 0.0057, 0.3403, 0.0139], ["Ga", 0.1673, 0.6699, 0.0537], ["Ga", 0.3349, 0.0001, 0.0555], ["Ga", 0.1696, 0.1694, 0.054], ["Ga", 0.3345, 0.501, 0.0537], ["Ga", 0.4992, 0.8332, 0.0539], ["Ga", 0.4978, 0.331, 0.0536], ["Ga", 0.6664, 0.6676, 0.0541], ["Ga", 0.833, 0.0004, 0.0553], ["Ga", 0.6657, 0.1664, 0.055], ["Ga", 0.8337, 0.5003, 0.0552], ["Ga", 0.0015, 0.8327, 0.0545], ["Ga", 0.0013, 0.3344, 0.0547], ["N", 0.0, 0.5, 0.0679], ["N", 0.1667, 0.8333, 0.0679], ["N", 0.0, 0.0, 0.0679], ["N", 0.1667, 0.3333, 0.0679], ["N", 0.3333, 0.6667, 0.0679], ["N", 0.3333, 0.1667, 0.0679], ["N", 0.5, 0.5, 0.0679], ["N", 0.6667, 0.8333, 0.0679], ["N", 0.5, 0.0, 0.0679], ["N", 0.6667, 0.3333, 0.0679], ["N", 0.8333, 0.6667, 0.0679], ["N", 0.8333, 0.1667, 0.0679], ["Ga", 0.0, 0.5, 0.1089], ["Ga", 0.1667, 0.8333, 0.1089], ["Ga", 0.0, 0.0, 0.1089], ["Ga", 0.1667, 0.3333, 0.1089], ["Ga", 0.3333, 0.6667, 0.1089], ["Ga", 0.3333, 0.1667, 0.1089], ["Ga", 0.5, 0.5, 0.1089], ["Ga", 0.6667, 0.8333, 0.1089], ["Ga", 0.5, 0.0, 0.1089], ["Ga", 0.6667, 0.3333, 0.1089], ["Ga", 0.8333, 0.6667, 0.1089], ["Ga", 0.8333, 0.1667, 0.1089], ["N", 0.1667, 0.6667, 0.1223], ["N", 0.3333, 1.0, 0.1223], ["N", 0.1667, 0.1667, 0.1223], ["N", 0.3333, 0.5, 0.1223], ["N", 0.5, 0.8333, 0.1223], ["N", 0.5, 0.3333, 0.1223], ["N", 0.6667, 0.6667, 0.1223], ["N", 0.8333, 1.0, 0.1223], ["N", 0.6667, 0.1667, 0.1223], ["N", 0.8333, 0.5, 0.1223], ["N", 0.0, 0.8333, 0.1223], ["N", 1.0, 0.3333, 0.1223], ["Ga", 0.1667, 0.6667, 0.1634], ["Ga", 0.3333, 1.0, 0.1634], ["Ga", 0.1667, 0.1667, 0.1634], ["Ga", 0.3333, 0.5, 0.1634], ["Ga", 0.5, 0.8333, 0.1634], ["Ga", 0.5, 0.3333, 0.1634], ["Ga", 0.6667, 0.6667, 0.1634], ["Ga", 0.8333, 1.0, 0.1634], ["Ga", 0.6667, 0.1667, 0.1634], ["Ga", 0.8333, 0.5, 0.1634], ["Ga", 0.0, 0.8333, 0.1634], ["Ga", 1.0, 0.3333, 0.1634], ["N", 0.0, 0.5, 0.1768], ["N", 0.1667, 0.8333, 0.1768], ["N", 0.0, 0.0, 0.1768], ["N", 0.1667, 0.3333, 0.1768], ["N", 0.3333, 0.6667, 0.1768], ["N", 0.3333, 0.1667, 0.1768], ["N", 0.5, 0.5, 0.1768], ["N", 0.6667, 0.8333, 0.1768], ["N", 0.5, 0.0, 0.1768], ["N", 0.6667, 0.3333, 0.1768], ["N", 0.8333, 0.6667, 0.1768], ["N", 0.8333, 0.1667, 0.1768], ["Ga", 0.0, 0.5, 0.2178], ["Ga", 0.1667, 0.8333, 0.2178], ["Ga", 0.0, 0.0, 0.2178], ["Ga", 0.1667, 0.3333, 0.2178], ["Ga", 0.3333, 0.6667, 0.2178], ["Ga", 0.3333, 0.1667, 0.2178], ["Ga", 0.5, 0.5, 0.2178], ["Ga", 0.6667, 0.8333, 0.2178], ["Ga", 0.5, 0.0, 0.2178], ["Ga", 0.6667, 0.3333, 0.2178], ["Ga", 0.8333, 0.6667, 0.2178], ["Ga", 0.8333, 0.1667, 0.2178], ["N", 0.1667, 0.6667, 0.2312], ["N", 0.3333, 1.0, 0.2312], ["N", 0.1667, 0.1667, 0.2312], ["N", 0.3333, 0.5, 0.2312], ["N", 0.5, 0.8333, 0.2312], ["N", 0.5, 0.3333, 0.2312], ["N", 0.6667, 0.6667, 0.2312], ["N", 0.8333, 1.0, 0.2312], ["N", 0.6667, 0.1667, 0.2312], ["N", 0.8333, 0.5, 0.2312], ["N", 0.0, 0.8333, 0.2312], ["N", 1.0, 0.3333, 0.2312], ["H", 0.3333, 1.0, 0.2526], ["H", 0.1667, 0.1667, 0.2526], ["H", 0.3333, 0.5, 0.2526], ["H", 0.5, 0.8333, 0.2526], ["H", 0.6667, 0.6667, 0.2526], ["H", 0.6667, 0.1667, 0.2526], ["H", 0.8333, 0.5, 0.2526], ["H", 0.0, 0.8333, 0.2526], ["H", 1.0, 0.3333, 0.2526], ["O", 0.8763, 0.2196, 0.7833], ["N", 0.9951, 0.5287, 0.6267], ["O", 0.3957, 0.5109, 0.8435], ["O", 0.4176, 0.1187, 0.8264], ["O", 0.7296, 0.2921, 0.6869], ["Si", 0.3797, 0.8682, 0.7576], ["O", 0.4813, 0.3689, 0.7726], ["O", 0.0209, 0.4485, 0.8664], ["O", 0.6563, 0.6673, 0.6706], ["Ti", 0.7469, 0.8031, 0.8452], ["Si", 0.6925, 0.5228, 0.9498], ["Si", 0.2272, 0.8039, 0.7058], ["O", 0.5183, 0.8552, 0.756], ["O", 0.0846, 0.4648, 0.7833], ["Si", 0.0823, 0.4836, 0.7079], ["O", 0.2979, 0.3376, 0.6644], ["Ti", 0.419, 0.6867, 0.8375], ["Si", 0.6279, 0.256, 0.6598], ["Si", 0.7901, 0.7145, 0.7813], ["O", 0.9422, 0.4739, 0.7209], ["O", 0.2711, 0.6447, 0.6322], ["Ti", 0.3592, 0.8909, 0.8761], ["O", 0.7146, 0.3803, 0.9624], ["N", 0.2486, 0.0022, 0.9668], ["O", 0.8473, 0.5562, 0.6723], ["O", 0.9075, 0.8125, 0.7573], ["N", 0.2717, 0.9799, 0.871], ["Si", 0.7121, 0.814, 0.6875], ["O", 0.5935, 0.7628, 0.8245], ["Ti", 0.3269, 0.3724, 0.7597], ["O", 0.6658, 0.4316, 0.7326], ["N", 0.5187, 0.4917, 0.6274], ["O", 0.0882, 0.3566, 0.7237], ["O", 0.2414, 0.7211, 0.7648], ["O", 0.9884, 0.0366, 0.7874], ["Si", 0.116, 0.4944, 0.6411], ["O", 0.1356, 0.5169, 0.9162], ["O", 0.4729, 0.8902, 0.6289], ["O", 0.3284, 0.2068, 0.6256], ["O", 0.8278, 0.6545, 0.9631], ["O", 0.7199, 0.0415, 0.9169], ["O", 0.6265, 0.771, 0.7165], ["Si", 0.6329, 0.5083, 0.8852], ["O", 0.42, 0.8827, 0.8371], ["Ti", 0.3823, 0.0169, 0.9384], ["Si", 0.2785, 0.0866, 0.8446], ["Si", 0.9409, 0.9752, 0.7558], ["O", 0.8231, 0.3271, 0.8273], ["O", 0.0896, 0.4694, 0.674], ["O", 0.2807, 0.3001, 0.7247], ["O", 0.3368, 0.5419, 0.7599], ["O", 0.2134, 0.8515, 0.6249], ["Si", 0.0402, 0.3065, 0.793], ["O", 0.0921, 0.827, 0.7075], ["O", 0.6688, 0.8849, 0.8725], ["O", 0.649, 0.7153, 0.77], ["Ti", 0.1375, 0.165, 0.6545], ["Si", 0.708, 0.0354, 0.8823], ["N", 0.5304, 0.0189, 0.9607], ["O", 0.7006, 0.5245, 0.9168], ["O", 0.838, 0.1776, 0.8695], ["O", 0.6792, 0.2947, 0.7784], ["Si", 0.3089, 0.8082, 0.6419], ["O", 0.8777, 0.8695, 0.691], ["O", 0.7926, 0.9705, 0.7499], ["O", 0.4673, 0.4449, 0.89], ["Si", 0.6758, 0.0212, 0.949], ["Ti", 0.7885, 0.4523, 0.7052], ["Si", 0.6576, 0.6438, 0.6375], ["Si", 0.6274, 0.9931, 0.6467], ["O", 0.7125, 0.65, 0.8683], ["O", 0.3008, 0.2365, 0.8554], ["O", 0.6326, 0.0838, 0.8104], ["O", 0.5124, 0.3003, 0.6674], ["O", 0.6683, 0.9178, 0.6709], ["O", 0.8085, 0.191, 0.9623], ["O", 0.3097, 0.6394, 0.8086], ["Si", 0.1526, 0.4959, 0.9484], ["O", 0.6743, 0.7819, 0.6229], ["O", 0.5461, 0.4917, 0.9627], ["O", 0.1462, 0.0309, 0.6755], ["O", 0.7538, 0.5545, 0.7812], ["N", 0.8536, 0.7866, 0.813], ["O", 0.5726, 0.0642, 0.8789], ["Si", 0.2422, 0.5886, 0.778], ["O", 0.6452, 0.3762, 0.8723], ["O", 0.2695, 0.6362, 0.963], ["O", 0.4918, 0.1917, 0.92], ["O", 0.0229, 0.0687, 0.6252], ["Si", 0.0415, 0.9427, 0.7009], ["O", 0.1965, 0.6467, 0.7129], ["Si", 0.9298, 0.3079, 0.8479], ["O", 0.3459, 0.876, 0.9163], ["Si", 0.7526, 0.2344, 0.7988], ["O", 0.1423, 0.007, 0.8246], ["O", 0.7447, 0.0728, 0.6237], ["O", 0.7058, 0.9084, 0.9638], ["Si", 0.3424, 0.3896, 0.8667], ["O", 0.2981, 0.8286, 0.6745], ["O", 0.5665, 0.0905, 0.6581], ["Si", 0.642, 0.4101, 0.7664], ["Si", 0.9811, 0.9575, 0.817], ["O", 0.2877, 0.6646, 0.8716], ["O", 0.3458, 0.9123, 0.7274], ["O", 0.9846, 0.4628, 0.9606], ["Si", 0.6432, 0.8262, 0.7486], ["O", 0.1322, 0.3725, 0.6259], ["O", 0.9071, 0.9844, 0.844], ["O", 0.0371, 0.2887, 0.8273], ["O", 0.7975, 0.3228, 0.9159], ["Si", 0.8451, 0.5138, 0.6399], ["Si", 0.4222, 0.3423, 0.6465], ["Si", 0.1167, 0.2277, 0.7146], ["O", 0.8039, 0.6343, 0.6256], ["Si", 0.8287, 0.3395, 0.9481], ["O", 0.1544, 0.36, 0.9603], ["Si", 0.4651, 0.0114, 0.8143], ["Si", 0.1686, 0.5102, 0.8829], ["N", 0.0512, 0.0565, 0.7282], ["Ti", 0.6268, 0.2407, 0.8952], ["O", 0.0474, 0.1946, 0.6833], ["O", 0.3971, 0.9701, 0.7832], ["O", 0.1659, 0.2856, 0.7802], ["O", 0.2121, 0.3901, 0.8823], ["N", 0.7111, 0.3506, 0.6303]]}, "definitions": "The barrier for holes is the channel's valence edge less the insulator's, and that for electrons is the insulator's conduction edge less the channel's. By our own rule, the glass's valence edge passes over one filled level for every 20 anions, which in oxides usually puts it 0.2 to 0.7 eV under the highest, and with nitrogen can put it further. Its conduction edge passes over up to as many empty levels that are spread over fewer than ten atoms.", "run_times": ["r²SCAN and HSE06 on the channel's crystal (4 atoms): 11 s on 16 vCPUs (Intel Xeon).", "melt, quench and vibrations of the glass with PET-MAD, 6 runs (116 atoms): 2,561 to 2,648 s each on 4 vCPUs (AMD EPYC).", "r²SCAN relaxation of the glass in the DFT code, 6 runs (116 atoms): 139 to 370 s each on 16 vCPUs (Intel Xeon).", "levels of the glass in the DFT code, once with HSE06 and twice with dielectric-dependent PBE0, 6 runs (116 atoms): 276 to 743 s each on 16 vCPUs (Intel Xeon).", "melt and quench of the insulator on the channel with PET-MAD, 10 runs (293 atoms): 1,291 to 1,917 s each on 16 vCPUs (AMD EPYC).", "r²SCAN relaxation of the stack in the DFT code, 10 runs (383 atoms): 538 to 1,425 s each on 16 vCPUs (Intel Xeon)."]}